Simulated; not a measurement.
{"series": "O K edges: oxygen vacancies in amorphous InGaZnO₄", "what_changes": "the rate at which its melt was cooled, of whose effect the cells' later ageing undoes a part", "about": "These values are gathered from the members' own records, and the series may have further members that aren't given here. A pair of members is compared in the methods that have both. The methods disagree on it if two put it in opposite orders, each by more than any stated margin, and it's otherwise too close to tell if one is within that margin. Signs are counted likewise. A percentage is null where the mean size is within the margin. Agreement between methods doesn't show that they're right.", "quantities": [{"quantity": "the mean over a film of the change from the perfect film in the edge of the most changed O within 4 Å at charge +2, in eV", "methods_and_checks": ["Plane-wave PAW DFT in VASP 6.6.1, with the potentials In_d, Ga_d_GW, Zn, O and H, at 450 eV, in a periodic amorphous cell of about 72 metal atoms, made self-consistent at the one k-point (¼, ¼, ¼). Each run begins with a rough one in PBEsol, which in a charged cell gives a BRMIX warning, as it starts from neutral atoms. Every run is a single point at a structure that r²SCAN relaxed in our DFT code, in a cell that a learned potential had quenched. A defect's structure is a minimum from a search about one site. It needn't be the lowest there, nor its charge the stable one. The cell has one defect for about 100 O, and a uniform background cancels any charge. Its O are matched to the perfect film's by the least movement, which also names any vacant site, and a distance from the defect is from the nearest of that site and its H. The O K edge is the absorption of X-rays by one O's 1s electron, in the dipole approximation, as the mean of three polarisations. The cell is made self-consistent, without spin, with a whole 1s electron or half of one taken from that O and from the cell, in the meta-GGA r²SCAN or LAK. With that density held, the empty levels are found at four special k-points. A line's energy is its level, plus the cost in total energy of the whole hole in the same functional, plus one constant for each method, which puts crystalline ZnO's highest peak at 537.6 eV, the median of seven published spectra, which span 1.1 eV. Lines are Gaussians, 1 eV wide at half height, and there are no vibrations or excitations of a second electron. Everything is for 528 to 548 eV. The edge is where the cross-section first reaches 0.25 Mb, the mean energy is weighted by it, and a peak is a maximum that stands out by 3% of the highest. An initial-state shift is the depth of r²SCAN's 1s level with no hole, less the mean in the perfect cell. For that, the levels of the half of the atoms that lie furthest from the defect are aligned with the perfect cell's. The O is the hydroxyl's, or at a vacancy the one within 4 Å whose level the vacancy changes most, up or down. It's compared with the O at the same site of the perfect film. A film's spectrum would be the mean over all its O. In, Ga and Zn count as bonded to O within 2.65, 2.35 and 2.5 Å, and to H within 2.45, 2.2 and 2.25, and H to O within 1.3. At three sites in r²SCAN with a whole hole, a 3×3×3 mesh in place of the four k-points changed the cross-section by 1% on average, and moved the edge and peaks by at most 0.1 eV, though a faint peak can come or go. No larger cell was tried, and no second code has repeated a spectrum. Six measured peaks of crystalline β-Ga₂O₃, In₂O₃ and Mg(OH)₂ were compared with our nearest ones. On the scale that we had fixed beforehand, from the highest peaks of ZnO and MgO, r²SCAN's with a whole hole were 1.0 eV off on average, or 30% of the peaks' spacing, which misses our bar of 15%. That matched different peaks of MgO, so after seeing the spectra we set the scale here on ZnO alone. On it the miss is 0.5 eV (15%) with a whole hole in either functional, which is no fresh test. Half a hole does as well on the oxides, but gives no separate first peak in the hydroxide. The heights weren't checked, and we found no measured spectrum of a film like these or of a defect. Sites with no such form, which can be most of them, give no value. Two sites that lead to one form count once, and a quantity is over those that have it in all its methods. The methods share their atoms, so they can agree on a difference that is only the sample's scatter."], "members": [{"member": "cooled at 3 K/ps", "note": "Over 38 values, with a standard error of about 0.09. In 16, the form leaves a lasting rearrangement of the film. In 14, the form lies over another that a wider search found at its site. In 1, the form relaxes to another structure in HSE06.", "r²SCAN, whole hole": -0.13, "r²SCAN, half a hole": -0.13, "LAK, whole hole": -0.2}, {"member": "cooled at 10 K/ps", "note": "Over 71 values, with a standard error of about 0.05. In 12, the form lies over another that a wider search found at its site. In 19, the form leaves a lasting rearrangement of the film.", "r²SCAN, whole hole": -0.05, "r²SCAN, half a hole": -0.1, "LAK, whole hole": -0.09}, {"member": "cooled at 270 K/ps", "note": "Over 34 values, with a standard error of about 0.09. In 15, the form leaves a lasting rearrangement of the film. In 3, the form relaxes to another structure in HSE06. In 4, the form lies over another that a wider search found at its site.", "r²SCAN, whole hole": -0.09, "r²SCAN, half a hole": -0.12, "LAK, whole hole": -0.15}], "agreement": {"margin": 0.13, "all methods": {"on_each_member's_sign": {"agree": 0, "disagree": 0, "too_close_to_tell": 3}, "on_each_pair's_order": {"agree": 0, "disagree": 0, "too_close_to_tell": 3}}, "r²SCAN, half a hole against r²SCAN, whole hole": {"on_each_member's_sign": {"agree": 0, "disagree": 0, "too_close_to_tell": 3}, "on_each_pair's_order": {"agree": 0, "disagree": 0, "too_close_to_tell": 3}, "mean_difference": -0.0267, "mean_absolute_difference_as_percent_of_the_mean_size": null, "mean_absolute_difference_in_changes_between_members_as_percent_of_their_mean_size": null}, "LAK, whole hole against r²SCAN, whole hole": {"on_each_member's_sign": {"agree": 0, "disagree": 0, "too_close_to_tell": 3}, "on_each_pair's_order": {"agree": 0, "disagree": 0, "too_close_to_tell": 3}, "mean_difference": -0.0567, "mean_absolute_difference_as_percent_of_the_mean_size": null, "mean_absolute_difference_in_changes_between_members_as_percent_of_their_mean_size": null}}}, {"quantity": "the mean over a film of the change from the perfect film in the edge of the most changed O within 4 Å at charge 0, in eV", "methods_and_checks": ["Plane-wave PAW DFT in VASP 6.6.1, with the potentials In_d, Ga_d_GW, Zn, O and H, at 450 eV, in a periodic amorphous cell of about 72 metal atoms, made self-consistent at the one k-point (¼, ¼, ¼). Each run begins with a rough one in PBEsol, which in a charged cell gives a BRMIX warning, as it starts from neutral atoms. Every run is a single point at a structure that r²SCAN relaxed in our DFT code, in a cell that a learned potential had quenched. A defect's structure is a minimum from a search about one site. It needn't be the lowest there, nor its charge the stable one. The cell has one defect for about 100 O, and a uniform background cancels any charge. Its O are matched to the perfect film's by the least movement, which also names any vacant site, and a distance from the defect is from the nearest of that site and its H. The O K edge is the absorption of X-rays by one O's 1s electron, in the dipole approximation, as the mean of three polarisations. The cell is made self-consistent, without spin, with a whole 1s electron or half of one taken from that O and from the cell, in the meta-GGA r²SCAN or LAK. With that density held, the empty levels are found at four special k-points. A line's energy is its level, plus the cost in total energy of the whole hole in the same functional, plus one constant for each method, which puts crystalline ZnO's highest peak at 537.6 eV, the median of seven published spectra, which span 1.1 eV. Lines are Gaussians, 1 eV wide at half height, and there are no vibrations or excitations of a second electron. Everything is for 528 to 548 eV. The edge is where the cross-section first reaches 0.25 Mb, the mean energy is weighted by it, and a peak is a maximum that stands out by 3% of the highest. An initial-state shift is the depth of r²SCAN's 1s level with no hole, less the mean in the perfect cell. For that, the levels of the half of the atoms that lie furthest from the defect are aligned with the perfect cell's. The O is the hydroxyl's, or at a vacancy the one within 4 Å whose level the vacancy changes most, up or down. It's compared with the O at the same site of the perfect film. A film's spectrum would be the mean over all its O. In, Ga and Zn count as bonded to O within 2.65, 2.35 and 2.5 Å, and to H within 2.45, 2.2 and 2.25, and H to O within 1.3. At three sites in r²SCAN with a whole hole, a 3×3×3 mesh in place of the four k-points changed the cross-section by 1% on average, and moved the edge and peaks by at most 0.1 eV, though a faint peak can come or go. No larger cell was tried, and no second code has repeated a spectrum. Six measured peaks of crystalline β-Ga₂O₃, In₂O₃ and Mg(OH)₂ were compared with our nearest ones. On the scale that we had fixed beforehand, from the highest peaks of ZnO and MgO, r²SCAN's with a whole hole were 1.0 eV off on average, or 30% of the peaks' spacing, which misses our bar of 15%. That matched different peaks of MgO, so after seeing the spectra we set the scale here on ZnO alone. On it the miss is 0.5 eV (15%) with a whole hole in either functional, which is no fresh test. Half a hole does as well on the oxides, but gives no separate first peak in the hydroxide. The heights weren't checked, and we found no measured spectrum of a film like these or of a defect. Sites with no such form, which can be most of them, give no value. Two sites that lead to one form count once, and a quantity is over those that have it in all its methods. The methods share their atoms, so they can agree on a difference that is only the sample's scatter."], "members": [{"member": "cooled at 3 K/ps", "note": "Over 31 values, with a standard error of about 0.06. In 3, the form leaves a lasting rearrangement of the film. In 2, the form is shallow in r²SCAN, and may ionise in a larger cell.", "r²SCAN, whole hole": -0.36, "r²SCAN, half a hole": -0.46, "LAK, whole hole": -0.37}, {"member": "cooled at 10 K/ps", "note": "Over 64 values, with a standard error of about 0.05. In 6, the form is shallow in r²SCAN, and may ionise in a larger cell. In 7, the form leaves a lasting rearrangement of the film.", "r²SCAN, whole hole": -0.23, "r²SCAN, half a hole": -0.32, "LAK, whole hole": -0.24}, {"member": "cooled at 270 K/ps", "note": "Over 32 values, with a standard error of about 0.06. In 8, the form leaves a lasting rearrangement of the film. In 5, the form relaxes to another structure in HSE06. In 1, the form is shallow in r²SCAN, and may ionise in a larger cell.", "r²SCAN, whole hole": -0.32, "r²SCAN, half a hole": -0.41, "LAK, whole hole": -0.34}], "agreement": {"margin": 0.08, "all methods": {"on_each_member's_sign": {"agree": 3, "disagree": 0}, "on_each_pair's_order": {"agree": 2, "disagree": 0, "too_close_to_tell": 1}}, "r²SCAN, half a hole against r²SCAN, whole hole": {"on_each_member's_sign": {"agree": 3, "disagree": 0}, "on_each_pair's_order": {"agree": 2, "disagree": 0, "too_close_to_tell": 1}, "mean_difference": -0.0933, "mean_absolute_difference_as_percent_of_the_mean_size": 30.8, "mean_absolute_difference_in_changes_between_members_as_percent_of_their_mean_size": 7.7}, "LAK, whole hole against r²SCAN, whole hole": {"on_each_member's_sign": {"agree": 3, "disagree": 0}, "on_each_pair's_order": {"agree": 2, "disagree": 0, "too_close_to_tell": 1}, "mean_difference": -0.0133, "mean_absolute_difference_as_percent_of_the_mean_size": 4.4, "mean_absolute_difference_in_changes_between_members_as_percent_of_their_mean_size": 7.7}}}, {"quantity": "the mean over a film of the change from the perfect film in the mean energy of the most changed O within 4 Å at charge +2, in eV", "methods_and_checks": ["Plane-wave PAW DFT in VASP 6.6.1, with the potentials In_d, Ga_d_GW, Zn, O and H, at 450 eV, in a periodic amorphous cell of about 72 metal atoms, made self-consistent at the one k-point (¼, ¼, ¼). Each run begins with a rough one in PBEsol, which in a charged cell gives a BRMIX warning, as it starts from neutral atoms. Every run is a single point at a structure that r²SCAN relaxed in our DFT code, in a cell that a learned potential had quenched. A defect's structure is a minimum from a search about one site. It needn't be the lowest there, nor its charge the stable one. The cell has one defect for about 100 O, and a uniform background cancels any charge. Its O are matched to the perfect film's by the least movement, which also names any vacant site, and a distance from the defect is from the nearest of that site and its H. The O K edge is the absorption of X-rays by one O's 1s electron, in the dipole approximation, as the mean of three polarisations. The cell is made self-consistent, without spin, with a whole 1s electron or half of one taken from that O and from the cell, in the meta-GGA r²SCAN or LAK. With that density held, the empty levels are found at four special k-points. A line's energy is its level, plus the cost in total energy of the whole hole in the same functional, plus one constant for each method, which puts crystalline ZnO's highest peak at 537.6 eV, the median of seven published spectra, which span 1.1 eV. Lines are Gaussians, 1 eV wide at half height, and there are no vibrations or excitations of a second electron. Everything is for 528 to 548 eV. The edge is where the cross-section first reaches 0.25 Mb, the mean energy is weighted by it, and a peak is a maximum that stands out by 3% of the highest. An initial-state shift is the depth of r²SCAN's 1s level with no hole, less the mean in the perfect cell. For that, the levels of the half of the atoms that lie furthest from the defect are aligned with the perfect cell's. The O is the hydroxyl's, or at a vacancy the one within 4 Å whose level the vacancy changes most, up or down. It's compared with the O at the same site of the perfect film. A film's spectrum would be the mean over all its O. In, Ga and Zn count as bonded to O within 2.65, 2.35 and 2.5 Å, and to H within 2.45, 2.2 and 2.25, and H to O within 1.3. At three sites in r²SCAN with a whole hole, a 3×3×3 mesh in place of the four k-points changed the cross-section by 1% on average, and moved the edge and peaks by at most 0.1 eV, though a faint peak can come or go. No larger cell was tried, and no second code has repeated a spectrum. Six measured peaks of crystalline β-Ga₂O₃, In₂O₃ and Mg(OH)₂ were compared with our nearest ones. On the scale that we had fixed beforehand, from the highest peaks of ZnO and MgO, r²SCAN's with a whole hole were 1.0 eV off on average, or 30% of the peaks' spacing, which misses our bar of 15%. That matched different peaks of MgO, so after seeing the spectra we set the scale here on ZnO alone. On it the miss is 0.5 eV (15%) with a whole hole in either functional, which is no fresh test. Half a hole does as well on the oxides, but gives no separate first peak in the hydroxide. The heights weren't checked, and we found no measured spectrum of a film like these or of a defect. Sites with no such form, which can be most of them, give no value. Two sites that lead to one form count once, and a quantity is over those that have it in all its methods. The methods share their atoms, so they can agree on a difference that is only the sample's scatter."], "members": [{"member": "cooled at 3 K/ps", "note": "Over 38 values, with a standard error of about 0.03. In 16, the form leaves a lasting rearrangement of the film. In 14, the form lies over another that a wider search found at its site. In 1, the form relaxes to another structure in HSE06.", "r²SCAN, whole hole": -0.09, "r²SCAN, half a hole": -0.12, "LAK, whole hole": -0.1}, {"member": "cooled at 10 K/ps", "note": "Over 71 values, with a standard error of about 0.03. In 12, the form lies over another that a wider search found at its site. In 19, the form leaves a lasting rearrangement of the film.", "r²SCAN, whole hole": -0.1, "r²SCAN, half a hole": -0.16, "LAK, whole hole": -0.11}, {"member": "cooled at 270 K/ps", "note": "Over 34 values, with a standard error of about 0.06. In 15, the form leaves a lasting rearrangement of the film. In 3, the form relaxes to another structure in HSE06. In 4, the form lies over another that a wider search found at its site.", "r²SCAN, whole hole": -0.01, "r²SCAN, half a hole": -0.05, "LAK, whole hole": -0.03}], "agreement": {"margin": 0.08, "all methods": {"on_each_member's_sign": {"agree": 2, "disagree": 0, "too_close_to_tell": 1}, "on_each_pair's_order": {"agree": 0, "disagree": 0, "too_close_to_tell": 3}}, "r²SCAN, half a hole against r²SCAN, whole hole": {"on_each_member's_sign": {"agree": 2, "disagree": 0, "too_close_to_tell": 1}, "on_each_pair's_order": {"agree": 1, "disagree": 0, "too_close_to_tell": 2}, "mean_difference": -0.0433, "mean_absolute_difference_as_percent_of_the_mean_size": null, "mean_absolute_difference_in_changes_between_members_as_percent_of_their_mean_size": null}, "LAK, whole hole against r²SCAN, whole hole": {"on_each_member's_sign": {"agree": 2, "disagree": 0, "too_close_to_tell": 1}, "on_each_pair's_order": {"agree": 0, "disagree": 0, "too_close_to_tell": 3}, "mean_difference": -0.0133, "mean_absolute_difference_as_percent_of_the_mean_size": null, "mean_absolute_difference_in_changes_between_members_as_percent_of_their_mean_size": null}}}, {"quantity": "the mean over a film of the change from the perfect film in the mean energy of the most changed O within 4 Å at charge 0, in eV", "methods_and_checks": ["Plane-wave PAW DFT in VASP 6.6.1, with the potentials In_d, Ga_d_GW, Zn, O and H, at 450 eV, in a periodic amorphous cell of about 72 metal atoms, made self-consistent at the one k-point (¼, ¼, ¼). Each run begins with a rough one in PBEsol, which in a charged cell gives a BRMIX warning, as it starts from neutral atoms. Every run is a single point at a structure that r²SCAN relaxed in our DFT code, in a cell that a learned potential had quenched. A defect's structure is a minimum from a search about one site. It needn't be the lowest there, nor its charge the stable one. The cell has one defect for about 100 O, and a uniform background cancels any charge. Its O are matched to the perfect film's by the least movement, which also names any vacant site, and a distance from the defect is from the nearest of that site and its H. The O K edge is the absorption of X-rays by one O's 1s electron, in the dipole approximation, as the mean of three polarisations. The cell is made self-consistent, without spin, with a whole 1s electron or half of one taken from that O and from the cell, in the meta-GGA r²SCAN or LAK. With that density held, the empty levels are found at four special k-points. A line's energy is its level, plus the cost in total energy of the whole hole in the same functional, plus one constant for each method, which puts crystalline ZnO's highest peak at 537.6 eV, the median of seven published spectra, which span 1.1 eV. Lines are Gaussians, 1 eV wide at half height, and there are no vibrations or excitations of a second electron. Everything is for 528 to 548 eV. The edge is where the cross-section first reaches 0.25 Mb, the mean energy is weighted by it, and a peak is a maximum that stands out by 3% of the highest. An initial-state shift is the depth of r²SCAN's 1s level with no hole, less the mean in the perfect cell. For that, the levels of the half of the atoms that lie furthest from the defect are aligned with the perfect cell's. The O is the hydroxyl's, or at a vacancy the one within 4 Å whose level the vacancy changes most, up or down. It's compared with the O at the same site of the perfect film. A film's spectrum would be the mean over all its O. In, Ga and Zn count as bonded to O within 2.65, 2.35 and 2.5 Å, and to H within 2.45, 2.2 and 2.25, and H to O within 1.3. At three sites in r²SCAN with a whole hole, a 3×3×3 mesh in place of the four k-points changed the cross-section by 1% on average, and moved the edge and peaks by at most 0.1 eV, though a faint peak can come or go. No larger cell was tried, and no second code has repeated a spectrum. Six measured peaks of crystalline β-Ga₂O₃, In₂O₃ and Mg(OH)₂ were compared with our nearest ones. On the scale that we had fixed beforehand, from the highest peaks of ZnO and MgO, r²SCAN's with a whole hole were 1.0 eV off on average, or 30% of the peaks' spacing, which misses our bar of 15%. That matched different peaks of MgO, so after seeing the spectra we set the scale here on ZnO alone. On it the miss is 0.5 eV (15%) with a whole hole in either functional, which is no fresh test. Half a hole does as well on the oxides, but gives no separate first peak in the hydroxide. The heights weren't checked, and we found no measured spectrum of a film like these or of a defect. Sites with no such form, which can be most of them, give no value. Two sites that lead to one form count once, and a quantity is over those that have it in all its methods. The methods share their atoms, so they can agree on a difference that is only the sample's scatter."], "members": [{"member": "cooled at 3 K/ps", "note": "Over 31 values, with a standard error of about 0.04. In 3, the form leaves a lasting rearrangement of the film. In 2, the form is shallow in r²SCAN, and may ionise in a larger cell.", "r²SCAN, whole hole": -0.04, "r²SCAN, half a hole": -0.13, "LAK, whole hole": -0.04}, {"member": "cooled at 10 K/ps", "note": "Over 64 values, with a standard error of about 0.03. In 6, the form is shallow in r²SCAN, and may ionise in a larger cell. In 7, the form leaves a lasting rearrangement of the film.", "r²SCAN, whole hole": -0.06, "r²SCAN, half a hole": -0.14, "LAK, whole hole": -0.06}, {"member": "cooled at 270 K/ps", "note": "Over 32 values, with a standard error of about 0.04. In 8, the form leaves a lasting rearrangement of the film. In 5, the form relaxes to another structure in HSE06. In 1, the form is shallow in r²SCAN, and may ionise in a larger cell.", "r²SCAN, whole hole": -0.05, "r²SCAN, half a hole": -0.13, "LAK, whole hole": -0.05}], "agreement": {"margin": 0.06, "all methods": {"on_each_member's_sign": {"agree": 0, "disagree": 0, "too_close_to_tell": 3}, "on_each_pair's_order": {"agree": 0, "disagree": 0, "too_close_to_tell": 3}}, "r²SCAN, half a hole against r²SCAN, whole hole": {"on_each_member's_sign": {"agree": 0, "disagree": 0, "too_close_to_tell": 3}, "on_each_pair's_order": {"agree": 0, "disagree": 0, "too_close_to_tell": 3}, "mean_difference": -0.0833, "mean_absolute_difference_as_percent_of_the_mean_size": null, "mean_absolute_difference_in_changes_between_members_as_percent_of_their_mean_size": null}, "LAK, whole hole against r²SCAN, whole hole": {"on_each_member's_sign": {"agree": 0, "disagree": 0, "too_close_to_tell": 3}, "on_each_pair's_order": {"agree": 0, "disagree": 0, "too_close_to_tell": 3}, "mean_difference": 0.0, "mean_absolute_difference_as_percent_of_the_mean_size": null, "mean_absolute_difference_in_changes_between_members_as_percent_of_their_mean_size": null}}}, {"quantity": "the mean over a film of the edge of the most changed O within 4 Å at charge +2, in eV", "methods_and_checks": ["Plane-wave PAW DFT in VASP 6.6.1, with the potentials In_d, Ga_d_GW, Zn, O and H, at 450 eV, in a periodic amorphous cell of about 72 metal atoms, made self-consistent at the one k-point (¼, ¼, ¼). Each run begins with a rough one in PBEsol, which in a charged cell gives a BRMIX warning, as it starts from neutral atoms. Every run is a single point at a structure that r²SCAN relaxed in our DFT code, in a cell that a learned potential had quenched. A defect's structure is a minimum from a search about one site. It needn't be the lowest there, nor its charge the stable one. The cell has one defect for about 100 O, and a uniform background cancels any charge. Its O are matched to the perfect film's by the least movement, which also names any vacant site, and a distance from the defect is from the nearest of that site and its H. The O K edge is the absorption of X-rays by one O's 1s electron, in the dipole approximation, as the mean of three polarisations. The cell is made self-consistent, without spin, with a whole 1s electron or half of one taken from that O and from the cell, in the meta-GGA r²SCAN or LAK. With that density held, the empty levels are found at four special k-points. A line's energy is its level, plus the cost in total energy of the whole hole in the same functional, plus one constant for each method, which puts crystalline ZnO's highest peak at 537.6 eV, the median of seven published spectra, which span 1.1 eV. Lines are Gaussians, 1 eV wide at half height, and there are no vibrations or excitations of a second electron. Everything is for 528 to 548 eV. The edge is where the cross-section first reaches 0.25 Mb, the mean energy is weighted by it, and a peak is a maximum that stands out by 3% of the highest. An initial-state shift is the depth of r²SCAN's 1s level with no hole, less the mean in the perfect cell. For that, the levels of the half of the atoms that lie furthest from the defect are aligned with the perfect cell's. The O is the hydroxyl's, or at a vacancy the one within 4 Å whose level the vacancy changes most, up or down. It's compared with the O at the same site of the perfect film. A film's spectrum would be the mean over all its O. In, Ga and Zn count as bonded to O within 2.65, 2.35 and 2.5 Å, and to H within 2.45, 2.2 and 2.25, and H to O within 1.3. At three sites in r²SCAN with a whole hole, a 3×3×3 mesh in place of the four k-points changed the cross-section by 1% on average, and moved the edge and peaks by at most 0.1 eV, though a faint peak can come or go. No larger cell was tried, and no second code has repeated a spectrum. Six measured peaks of crystalline β-Ga₂O₃, In₂O₃ and Mg(OH)₂ were compared with our nearest ones. On the scale that we had fixed beforehand, from the highest peaks of ZnO and MgO, r²SCAN's with a whole hole were 1.0 eV off on average, or 30% of the peaks' spacing, which misses our bar of 15%. That matched different peaks of MgO, so after seeing the spectra we set the scale here on ZnO alone. On it the miss is 0.5 eV (15%) with a whole hole in either functional, which is no fresh test. Half a hole does as well on the oxides, but gives no separate first peak in the hydroxide. The heights weren't checked, and we found no measured spectrum of a film like these or of a defect. Sites with no such form, which can be most of them, give no value. Two sites that lead to one form count once, and a quantity is over those that have it in all its methods. The methods share their atoms, so they can agree on a difference that is only the sample's scatter."], "members": [{"member": "cooled at 3 K/ps", "note": "Over 38 values, with a standard error of about 0.09. In 16, the form leaves a lasting rearrangement of the film. In 14, the form lies over another that a wider search found at its site. In 1, the form relaxes to another structure in HSE06.", "r²SCAN, whole hole": 531.78, "r²SCAN, half a hole": 531.71, "LAK, whole hole": 531.66}, {"member": "cooled at 10 K/ps", "note": "Over 71 values, with a standard error of about 0.06. In 12, the form lies over another that a wider search found at its site. In 19, the form leaves a lasting rearrangement of the film.", "r²SCAN, whole hole": 531.89, "r²SCAN, half a hole": 531.77, "LAK, whole hole": 531.8}, {"member": "cooled at 270 K/ps", "note": "Over 34 values, with a standard error of about 0.11. In 15, the form leaves a lasting rearrangement of the film. In 3, the form relaxes to another structure in HSE06. In 4, the form lies over another that a wider search found at its site.", "r²SCAN, whole hole": 531.92, "r²SCAN, half a hole": 531.85, "LAK, whole hole": 531.8}], "agreement": {"margin": 0.16, "all methods": {"on_each_member's_sign": {"agree": 3, "disagree": 0}, "on_each_pair's_order": {"agree": 0, "disagree": 0, "too_close_to_tell": 3}}, "r²SCAN, half a hole against r²SCAN, whole hole": {"on_each_member's_sign": {"agree": 3, "disagree": 0}, "on_each_pair's_order": {"agree": 0, "disagree": 0, "too_close_to_tell": 3}, "mean_difference": -0.0867, "mean_absolute_difference_as_percent_of_the_mean_size": 0.0, "mean_absolute_difference_in_changes_between_members_as_percent_of_their_mean_size": null}, "LAK, whole hole against r²SCAN, whole hole": {"on_each_member's_sign": {"agree": 3, "disagree": 0}, "on_each_pair's_order": {"agree": 0, "disagree": 0, "too_close_to_tell": 3}, "mean_difference": -0.11, "mean_absolute_difference_as_percent_of_the_mean_size": 0.0, "mean_absolute_difference_in_changes_between_members_as_percent_of_their_mean_size": null}}}, {"quantity": "the mean over a film of the edge of the most changed O within 4 Å at charge 0, in eV", "methods_and_checks": ["Plane-wave PAW DFT in VASP 6.6.1, with the potentials In_d, Ga_d_GW, Zn, O and H, at 450 eV, in a periodic amorphous cell of about 72 metal atoms, made self-consistent at the one k-point (¼, ¼, ¼). Each run begins with a rough one in PBEsol, which in a charged cell gives a BRMIX warning, as it starts from neutral atoms. Every run is a single point at a structure that r²SCAN relaxed in our DFT code, in a cell that a learned potential had quenched. A defect's structure is a minimum from a search about one site. It needn't be the lowest there, nor its charge the stable one. The cell has one defect for about 100 O, and a uniform background cancels any charge. Its O are matched to the perfect film's by the least movement, which also names any vacant site, and a distance from the defect is from the nearest of that site and its H. The O K edge is the absorption of X-rays by one O's 1s electron, in the dipole approximation, as the mean of three polarisations. The cell is made self-consistent, without spin, with a whole 1s electron or half of one taken from that O and from the cell, in the meta-GGA r²SCAN or LAK. With that density held, the empty levels are found at four special k-points. A line's energy is its level, plus the cost in total energy of the whole hole in the same functional, plus one constant for each method, which puts crystalline ZnO's highest peak at 537.6 eV, the median of seven published spectra, which span 1.1 eV. Lines are Gaussians, 1 eV wide at half height, and there are no vibrations or excitations of a second electron. Everything is for 528 to 548 eV. The edge is where the cross-section first reaches 0.25 Mb, the mean energy is weighted by it, and a peak is a maximum that stands out by 3% of the highest. An initial-state shift is the depth of r²SCAN's 1s level with no hole, less the mean in the perfect cell. For that, the levels of the half of the atoms that lie furthest from the defect are aligned with the perfect cell's. The O is the hydroxyl's, or at a vacancy the one within 4 Å whose level the vacancy changes most, up or down. It's compared with the O at the same site of the perfect film. A film's spectrum would be the mean over all its O. In, Ga and Zn count as bonded to O within 2.65, 2.35 and 2.5 Å, and to H within 2.45, 2.2 and 2.25, and H to O within 1.3. At three sites in r²SCAN with a whole hole, a 3×3×3 mesh in place of the four k-points changed the cross-section by 1% on average, and moved the edge and peaks by at most 0.1 eV, though a faint peak can come or go. No larger cell was tried, and no second code has repeated a spectrum. Six measured peaks of crystalline β-Ga₂O₃, In₂O₃ and Mg(OH)₂ were compared with our nearest ones. On the scale that we had fixed beforehand, from the highest peaks of ZnO and MgO, r²SCAN's with a whole hole were 1.0 eV off on average, or 30% of the peaks' spacing, which misses our bar of 15%. That matched different peaks of MgO, so after seeing the spectra we set the scale here on ZnO alone. On it the miss is 0.5 eV (15%) with a whole hole in either functional, which is no fresh test. Half a hole does as well on the oxides, but gives no separate first peak in the hydroxide. The heights weren't checked, and we found no measured spectrum of a film like these or of a defect. Sites with no such form, which can be most of them, give no value. Two sites that lead to one form count once, and a quantity is over those that have it in all its methods. The methods share their atoms, so they can agree on a difference that is only the sample's scatter."], "members": [{"member": "cooled at 3 K/ps", "note": "Over 31 values, with a standard error of about 0.09. In 3, the form leaves a lasting rearrangement of the film. In 2, the form is shallow in r²SCAN, and may ionise in a larger cell.", "r²SCAN, whole hole": 531.87, "r²SCAN, half a hole": 531.71, "LAK, whole hole": 531.82}, {"member": "cooled at 10 K/ps", "note": "Over 64 values, with a standard error of about 0.06. In 6, the form is shallow in r²SCAN, and may ionise in a larger cell. In 7, the form leaves a lasting rearrangement of the film.", "r²SCAN, whole hole": 531.78, "r²SCAN, half a hole": 531.63, "LAK, whole hole": 531.72}, {"member": "cooled at 270 K/ps", "note": "Over 32 values, with a standard error of about 0.10. In 8, the form leaves a lasting rearrangement of the film. In 5, the form relaxes to another structure in HSE06. In 1, the form is shallow in r²SCAN, and may ionise in a larger cell.", "r²SCAN, whole hole": 531.67, "r²SCAN, half a hole": 531.51, "LAK, whole hole": 531.59}], "agreement": {"margin": 0.15, "all methods": {"on_each_member's_sign": {"agree": 3, "disagree": 0}, "on_each_pair's_order": {"agree": 1, "disagree": 0, "too_close_to_tell": 2}}, "r²SCAN, half a hole against r²SCAN, whole hole": {"on_each_member's_sign": {"agree": 3, "disagree": 0}, "on_each_pair's_order": {"agree": 1, "disagree": 0, "too_close_to_tell": 2}, "mean_difference": -0.157, "mean_absolute_difference_as_percent_of_the_mean_size": 0.0, "mean_absolute_difference_in_changes_between_members_as_percent_of_their_mean_size": null}, "LAK, whole hole against r²SCAN, whole hole": {"on_each_member's_sign": {"agree": 3, "disagree": 0}, "on_each_pair's_order": {"agree": 1, "disagree": 0, "too_close_to_tell": 2}, "mean_difference": -0.0633, "mean_absolute_difference_as_percent_of_the_mean_size": 0.0, "mean_absolute_difference_in_changes_between_members_as_percent_of_their_mean_size": null}}}, {"quantity": "the mean over a film of the mean energy of the most changed O within 4 Å at charge +2, in eV", "methods_and_checks": ["Plane-wave PAW DFT in VASP 6.6.1, with the potentials In_d, Ga_d_GW, Zn, O and H, at 450 eV, in a periodic amorphous cell of about 72 metal atoms, made self-consistent at the one k-point (¼, ¼, ¼). Each run begins with a rough one in PBEsol, which in a charged cell gives a BRMIX warning, as it starts from neutral atoms. Every run is a single point at a structure that r²SCAN relaxed in our DFT code, in a cell that a learned potential had quenched. A defect's structure is a minimum from a search about one site. It needn't be the lowest there, nor its charge the stable one. The cell has one defect for about 100 O, and a uniform background cancels any charge. Its O are matched to the perfect film's by the least movement, which also names any vacant site, and a distance from the defect is from the nearest of that site and its H. The O K edge is the absorption of X-rays by one O's 1s electron, in the dipole approximation, as the mean of three polarisations. The cell is made self-consistent, without spin, with a whole 1s electron or half of one taken from that O and from the cell, in the meta-GGA r²SCAN or LAK. With that density held, the empty levels are found at four special k-points. A line's energy is its level, plus the cost in total energy of the whole hole in the same functional, plus one constant for each method, which puts crystalline ZnO's highest peak at 537.6 eV, the median of seven published spectra, which span 1.1 eV. Lines are Gaussians, 1 eV wide at half height, and there are no vibrations or excitations of a second electron. Everything is for 528 to 548 eV. The edge is where the cross-section first reaches 0.25 Mb, the mean energy is weighted by it, and a peak is a maximum that stands out by 3% of the highest. An initial-state shift is the depth of r²SCAN's 1s level with no hole, less the mean in the perfect cell. For that, the levels of the half of the atoms that lie furthest from the defect are aligned with the perfect cell's. The O is the hydroxyl's, or at a vacancy the one within 4 Å whose level the vacancy changes most, up or down. It's compared with the O at the same site of the perfect film. A film's spectrum would be the mean over all its O. In, Ga and Zn count as bonded to O within 2.65, 2.35 and 2.5 Å, and to H within 2.45, 2.2 and 2.25, and H to O within 1.3. At three sites in r²SCAN with a whole hole, a 3×3×3 mesh in place of the four k-points changed the cross-section by 1% on average, and moved the edge and peaks by at most 0.1 eV, though a faint peak can come or go. No larger cell was tried, and no second code has repeated a spectrum. Six measured peaks of crystalline β-Ga₂O₃, In₂O₃ and Mg(OH)₂ were compared with our nearest ones. On the scale that we had fixed beforehand, from the highest peaks of ZnO and MgO, r²SCAN's with a whole hole were 1.0 eV off on average, or 30% of the peaks' spacing, which misses our bar of 15%. That matched different peaks of MgO, so after seeing the spectra we set the scale here on ZnO alone. On it the miss is 0.5 eV (15%) with a whole hole in either functional, which is no fresh test. Half a hole does as well on the oxides, but gives no separate first peak in the hydroxide. The heights weren't checked, and we found no measured spectrum of a film like these or of a defect. Sites with no such form, which can be most of them, give no value. Two sites that lead to one form count once, and a quantity is over those that have it in all its methods. The methods share their atoms, so they can agree on a difference that is only the sample's scatter."], "members": [{"member": "cooled at 3 K/ps", "note": "Over 38 values, with a standard error of about 0.05. In 16, the form leaves a lasting rearrangement of the film. In 14, the form lies over another that a wider search found at its site. In 1, the form relaxes to another structure in HSE06.", "r²SCAN, whole hole": 538.49, "r²SCAN, half a hole": 538.72, "LAK, whole hole": 538.45}, {"member": "cooled at 10 K/ps", "note": "Over 71 values, with a standard error of about 0.03. In 12, the form lies over another that a wider search found at its site. In 19, the form leaves a lasting rearrangement of the film.", "r²SCAN, whole hole": 538.46, "r²SCAN, half a hole": 538.68, "LAK, whole hole": 538.41}, {"member": "cooled at 270 K/ps", "note": "Over 34 values, with a standard error of about 0.04. In 15, the form leaves a lasting rearrangement of the film. In 3, the form relaxes to another structure in HSE06. In 4, the form lies over another that a wider search found at its site.", "r²SCAN, whole hole": 538.5, "r²SCAN, half a hole": 538.75, "LAK, whole hole": 538.44}], "agreement": {"margin": 0.07, "all methods": {"on_each_member's_sign": {"agree": 3, "disagree": 0}, "on_each_pair's_order": {"agree": 0, "disagree": 0, "too_close_to_tell": 3}}, "r²SCAN, half a hole against r²SCAN, whole hole": {"on_each_member's_sign": {"agree": 3, "disagree": 0}, "on_each_pair's_order": {"agree": 0, "disagree": 0, "too_close_to_tell": 3}, "mean_difference": 0.233, "mean_absolute_difference_as_percent_of_the_mean_size": 0.0, "mean_absolute_difference_in_changes_between_members_as_percent_of_their_mean_size": null}, "LAK, whole hole against r²SCAN, whole hole": {"on_each_member's_sign": {"agree": 3, "disagree": 0}, "on_each_pair's_order": {"agree": 0, "disagree": 0, "too_close_to_tell": 3}, "mean_difference": -0.05, "mean_absolute_difference_as_percent_of_the_mean_size": 0.0, "mean_absolute_difference_in_changes_between_members_as_percent_of_their_mean_size": null}}}, {"quantity": "the mean over a film of the mean energy of the most changed O within 4 Å at charge 0, in eV", "methods_and_checks": ["Plane-wave PAW DFT in VASP 6.6.1, with the potentials In_d, Ga_d_GW, Zn, O and H, at 450 eV, in a periodic amorphous cell of about 72 metal atoms, made self-consistent at the one k-point (¼, ¼, ¼). Each run begins with a rough one in PBEsol, which in a charged cell gives a BRMIX warning, as it starts from neutral atoms. Every run is a single point at a structure that r²SCAN relaxed in our DFT code, in a cell that a learned potential had quenched. A defect's structure is a minimum from a search about one site. It needn't be the lowest there, nor its charge the stable one. The cell has one defect for about 100 O, and a uniform background cancels any charge. Its O are matched to the perfect film's by the least movement, which also names any vacant site, and a distance from the defect is from the nearest of that site and its H. The O K edge is the absorption of X-rays by one O's 1s electron, in the dipole approximation, as the mean of three polarisations. The cell is made self-consistent, without spin, with a whole 1s electron or half of one taken from that O and from the cell, in the meta-GGA r²SCAN or LAK. With that density held, the empty levels are found at four special k-points. A line's energy is its level, plus the cost in total energy of the whole hole in the same functional, plus one constant for each method, which puts crystalline ZnO's highest peak at 537.6 eV, the median of seven published spectra, which span 1.1 eV. Lines are Gaussians, 1 eV wide at half height, and there are no vibrations or excitations of a second electron. Everything is for 528 to 548 eV. The edge is where the cross-section first reaches 0.25 Mb, the mean energy is weighted by it, and a peak is a maximum that stands out by 3% of the highest. An initial-state shift is the depth of r²SCAN's 1s level with no hole, less the mean in the perfect cell. For that, the levels of the half of the atoms that lie furthest from the defect are aligned with the perfect cell's. The O is the hydroxyl's, or at a vacancy the one within 4 Å whose level the vacancy changes most, up or down. It's compared with the O at the same site of the perfect film. A film's spectrum would be the mean over all its O. In, Ga and Zn count as bonded to O within 2.65, 2.35 and 2.5 Å, and to H within 2.45, 2.2 and 2.25, and H to O within 1.3. At three sites in r²SCAN with a whole hole, a 3×3×3 mesh in place of the four k-points changed the cross-section by 1% on average, and moved the edge and peaks by at most 0.1 eV, though a faint peak can come or go. No larger cell was tried, and no second code has repeated a spectrum. Six measured peaks of crystalline β-Ga₂O₃, In₂O₃ and Mg(OH)₂ were compared with our nearest ones. On the scale that we had fixed beforehand, from the highest peaks of ZnO and MgO, r²SCAN's with a whole hole were 1.0 eV off on average, or 30% of the peaks' spacing, which misses our bar of 15%. That matched different peaks of MgO, so after seeing the spectra we set the scale here on ZnO alone. On it the miss is 0.5 eV (15%) with a whole hole in either functional, which is no fresh test. Half a hole does as well on the oxides, but gives no separate first peak in the hydroxide. The heights weren't checked, and we found no measured spectrum of a film like these or of a defect. Sites with no such form, which can be most of them, give no value. Two sites that lead to one form count once, and a quantity is over those that have it in all its methods. The methods share their atoms, so they can agree on a difference that is only the sample's scatter."], "members": [{"member": "cooled at 3 K/ps", "note": "Over 31 values, with a standard error of about 0.05. In 3, the form leaves a lasting rearrangement of the film. In 2, the form is shallow in r²SCAN, and may ionise in a larger cell.", "r²SCAN, whole hole": 538.54, "r²SCAN, half a hole": 538.76, "LAK, whole hole": 538.52}, {"member": "cooled at 10 K/ps", "note": "Over 64 values, with a standard error of about 0.03. In 6, the form is shallow in r²SCAN, and may ionise in a larger cell. In 7, the form leaves a lasting rearrangement of the film.", "r²SCAN, whole hole": 538.51, "r²SCAN, half a hole": 538.69, "LAK, whole hole": 538.48}, {"member": "cooled at 270 K/ps", "note": "Over 32 values, with a standard error of about 0.05. In 8, the form leaves a lasting rearrangement of the film. In 5, the form relaxes to another structure in HSE06. In 1, the form is shallow in r²SCAN, and may ionise in a larger cell.", "r²SCAN, whole hole": 538.48, "r²SCAN, half a hole": 538.67, "LAK, whole hole": 538.44}], "agreement": {"margin": 0.08, "all methods": {"on_each_member's_sign": {"agree": 3, "disagree": 0}, "on_each_pair's_order": {"agree": 0, "disagree": 0, "too_close_to_tell": 3}}, "r²SCAN, half a hole against r²SCAN, whole hole": {"on_each_member's_sign": {"agree": 3, "disagree": 0}, "on_each_pair's_order": {"agree": 0, "disagree": 0, "too_close_to_tell": 3}, "mean_difference": 0.197, "mean_absolute_difference_as_percent_of_the_mean_size": 0.0, "mean_absolute_difference_in_changes_between_members_as_percent_of_their_mean_size": null}, "LAK, whole hole against r²SCAN, whole hole": {"on_each_member's_sign": {"agree": 3, "disagree": 0}, "on_each_pair's_order": {"agree": 0, "disagree": 0, "too_close_to_tell": 3}, "mean_difference": -0.03, "mean_absolute_difference_as_percent_of_the_mean_size": 0.0, "mean_absolute_difference_in_changes_between_members_as_percent_of_their_mean_size": null}}}]}